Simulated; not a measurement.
{"formula": "GdMg2Cu9", "space_group": "P6_3/mmc", "property": "magnetic ground state among collinear orders", "method": {"name": "r²SCAN", "program": "dft", "known_error": "On compounds whose moments are Gd's in our tests, it told rightly whether a magnet has a net moment or is an antiferromagnet in 74 of 88, and gave a net moment to 14 of the 68 antiferromagnets. Its competing phases and elements may have used any of our builds. Put on one zero, their energies agreed within 0.13 meV per atom in nine of ten, but about one magnetic run in fifty ended in another state."}, "notes": ["The moments are spins alone, and a site's is that within a sphere whose radius is about 0.4 of its atom's shortest bond.", "r²SCAN can choose the wrong magnetic order in a metal."], "caution": "Some of these results are doubtful; see the notes after them.", "values": {"magnetic_order": "antiferromagnetic", "kind_of_order_is_decided_in_this_method": false, "net_moment_μB_per_formula_unit": 0.0, "site_moments_μB": {"Gd": [7.07, -7.07]}, "list_of_orders": [{"order": "the ground state's order (spins opposed in 2/3 of the Gd–Gd pairs at 4.98 Å and half at 8.49 Å)", "energy_meV_per_magnetic_atom": -1.6}, {"order": "parallel spins", "energy_meV_per_magnetic_atom": 0}, {"order": "spins opposed in none of the Gd–Gd pairs at 4.98 Å and half at 8.49 Å", "energy_meV_per_magnetic_atom": 0.1}, {"order": "spins opposed in 2/3 of the Gd–Gd pairs at 4.98 Å and 1/3 at 8.49 Å", "energy_meV_per_magnetic_atom": 1.4}]}, "measured": ["Measured: saturation moment per atom 0.5833 μB (single crystal, in a saturating field, magnetisation isotherm)."], "structure": {"cell": {"a": 4.976, "c": 16.021}, "sites": [["Gd", "2c", "1/3", "2/3", 0.25], ["Mg", "4f", "1/3", "2/3", 0.0319], ["Cu", "2a", 0, 0, 0], ["Cu", "2b", 0, 0, 0.25], ["Cu", "2d", "1/3", "2/3", 0.75], ["Cu", "12k", 0.1678, 0.3356, 0.6232]], "relaxed_in": "r²SCAN", "starting_structure": "a calculated one from the Open Quantum Materials Database"}, "ground_state": {"method": "r²SCAN", "program": "dft", "energy_above_hull_meV_per_atom": 0}, "notes_on_the_results": {"notes": ["By their coarse meshes of k-points, the list's energies can be several meV off.", "The magnetic order is undecided, since the lowest states are too close to rank with confidence. One of them has a net moment of 7.4 μB per formula unit, and the values are for another. Spins are opposed in 2/3 of the Gd–Gd pairs at 4.98 Å.", "This is the lowest state found from six collinear starts. The list's distances and energies, per Gd, are from rougher runs with fewer k-points, on the structure relaxed from parallel spins. With the two compared states relaxed and with the full k-points, this state lies 3.7 meV per Gd below parallel spins. The list leaves out further states, from +3.3 up."]}}